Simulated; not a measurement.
{"formula": "TaNbMoRh", "space_group": "P4mm", "property": "electric field gradients and quadrupole couplings", "method": {"name": "r²SCAN", "program": "dft", "known_error": "In our tests on 74 crystals, 83 quadrupole couplings of various elements lay typically 10% from the measured ones, and within 25% four times in five, though small ones can be far off."}, "notes": ["The gradients are for atoms at rest. Vzz is the tensor's principal value of largest size. A coupling is the size of eQVzz/h, for the isotope's tabulated quadrupole moment Q (Stone, IAEA, INDC(NDS)-0833, 2021).", "Spin–orbit coupling is left out, which can move the gradients at and beside Ta. In our tests it moved some heavy elements' by next to nothing, and Bi's in Bi₂Se₃ by over half."], "caution": "Some of these results are doubtful; see the notes after them.", "values": {"sites": {"Ta": {"Vzz_1e21_V_per_m2": 3.02, "asymmetry": 0.0, "isotope": "181Ta", "quadrupole_coupling_size_MHz": 231, "highest_NQR_line_MHz": 49.5}, "Nb": {"Vzz_1e21_V_per_m2": 1.38, "asymmetry": 0.0, "Vzz_axis": "along c", "isotope": "93Nb", "quadrupole_coupling_size_MHz": 10.7, "highest_NQR_line_MHz": 1.79}, "Mo": {"Vzz_1e21_V_per_m2": 5.55, "asymmetry": 0.0, "isotope": "95Mo", "quadrupole_coupling_size_MHz": 2.95, "highest_NQR_line_MHz": 0.886}, "Rh": {"Vzz_1e21_V_per_m2": -8.12, "asymmetry": 0.0}}}, "structure": {"cell": {"a": 3.217, "c": 6.299}, "sites": [["Ta", "1a", 0, 0, 0], ["Nb", "1a", 0, 0, 0.4901], ["Mo", "1b", 0.5, 0.5, 0.2463], ["Rh", "1b", 0.5, 0.5, 0.75]], "relaxed_in": "r²SCAN", "starting_structure": "a calculated one from the Alexandria database"}, "ground_state": {"method": "r²SCAN", "program": "dft", "energy_above_hull_meV_per_atom": 33, "magnetic_order": "none"}, "notes_on_the_results": {"notes": ["By Löwdin's projections, Nb's d orbitals hold 4.18 electrons, and dxy + dx²−y² − (dxz + dyz)/2 − dz² is +0.03, with z along the axis of Vzz. These counts move charge from anions to cations, so they compare only between sites with like neighbours, and to about 0.03 electron. A positive imbalance makes Vzz more positive, but uneven p orbitals, which aren't counted, often outweigh it.", "At Ta, Mo and Rh, a coarser mesh of k-points may change the gradient by up to a quarter, or by 0.04 × 10²¹ V/m² where it is small."]}, "run_times": {"this_property": ["r²SCAN single point with electric field gradients (4 atoms, 15,000 k-points): 20 s on 16 vCPUs (AMD EPYC).", "r²SCAN single point with electric field gradients (4 atoms, 5,832 k-points): 35 s on 4 vCPUs (AMD EPYC).", "r²SCAN single point (4 atoms, 3,150 k-points): 25 s on 4 vCPUs (AMD EPYC).", "Together these used 9.3 vCPU-minutes."]}}